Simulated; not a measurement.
{"formula": "NiAu2Zn2", "space_group": "C2/m", "property": "relaxed structure and formation energy", "method": {"name": "r²SCAN", "program": "our DFT code", "known_error": "On alloys and other crystals with few anions or none in our tests, it missed measured formation enthalpies by 0.05 eV per atom and volumes by 1.5% on average. Its competing phases and elements may have used any of our builds. Put on one zero, their energies agreed within 0.13 meV per atom in nine of ten, but about one magnetic run in fifty ended in another state."}, "notes": ["DFT took every step of the relaxation. No distortion of lower symmetry was looked for, except any that an order of spins or orbitals brings, so the crystal may be unstable against one.", "The values with spin–orbit coupling rest on a further run, with no atom moved. All the others leave it out. In our tests on six compounds, our DFT code and VASP differed by 0.01 eV per atom on average in the coupling's effect on the formation energy.", "The hull is built from a list of measured and predicted phases of these elements, in the same method. Most of those were relaxed by a learned potential and then loosely by DFT, which in a few left the potential's cell as it was.", "In our tests the cohesive energies of 22 transition metals missed by 0.4 eV per atom on average, and a compound carries its elements' errors in proportion.", "The states at the Fermi level are averaged over about 0.1 eV.", "The formation energy is relative to ferromagnetic fcc Ni, fcc Au and hcp Zn.", "Our list of phases has no other structure of this formula, so none was compared."], "caution": "Some of these results are doubtful; see the notes after them.", "values": {"formation_energy_eV_per_atom": -0.143, "energy_above_hull_meV_per_atom": 65, "cohesive_energy_eV_per_atom": 3.03, "band_gap_eV": 0.0, "states_at_fermi_level_per_eV_per_atom": 0.36, "unenhanced_sommerfeld_coefficient_mJ_per_K2_per_mol_of_atoms": 0.86, "density_g_per_cm3": 13.3, "volume_Å3_per_atom": 14.57, "magnetic_order": "none", "formation_energy_with_spin_orbit_eV_per_atom": -0.159, "band_gap_with_spin_orbit_eV": 0.0, "states_at_fermi_level_with_spin_orbit_per_eV_per_atom": 0.37, "dimensions_of_bonding": 3, "is_polar": false, "nearest_neighbours_Å": {"Ni–Zn": 2.61, "Au–Zn": 2.62}, "neighbours": {"Ni": "6 Zn (4 at 2.61 and 2 at 2.85 Å) and 6 Au (4 at 2.70 and 2 at 2.97 Å) [cuboctahedron]", "Au": "6 Zn at 2.62 to 2.86 Å, 3 Ni (2 at 2.70 and 1 at 2.97 Å) and 3 Au (2 at 2.82 and 1 at 2.84 Å) [cuboctahedron]", "Zn": "3 Ni (2 at 2.61 and 1 at 2.85 Å), 6 Au at 2.62 to 2.86 Å and 3 Zn at 2.85 Å [cuboctahedron]"}, "shortest_distances_of_other_pairs_Å": {"Ni–Ni": 3.77}, "lowest_mixture_of_other_formulas": [{"formula": "Au5Zn3", "space_group": "Ibam", "share_of_atoms": 0.4, "formation_energy_eV_per_atom": -0.192, "structure_is_from": "the Materials Project"}, {"formula": "NiZn", "space_group": "P4/mmm", "share_of_atoms": 0.4, "formation_energy_eV_per_atom": -0.254, "structure_is_from": "the Materials Project"}, {"formula": "Au3Zn", "space_group": "Cmce", "share_of_atoms": 0.2, "formation_energy_eV_per_atom": -0.149, "structure_is_from": "the Materials Project"}], "energy_above_that_mixture_meV_per_atom": 65}, "structure": {"cell": {"a": 9.078, "b": 3.774, "c": 6.03, "beta": 135.15}, "sites": [["Ni", "2a", 0, 0, 0], ["Au", "4i", 0.2132, 0, 0.791], ["Zn", "4i", 0.4099, 0, 0.6201]], "relaxed_in": "r²SCAN", "before_relaxation": {"source": "a calculated one from the Alexandria database", "space_group": "C2/m", "cell": {"a": 9.378, "b": 3.262, "c": 6.546, "beta": 130.54}, "sites": [["Ni", "2a", 0, 0, 0], ["Au", "4i", 0.2019, 0, 0.776], ["Zn", "4i", 0.4188, 0, 0.6425]]}}, "notes_on_the_results": {"notes": ["The crystal's relaxation moved far from the starting structure.", "Started from a learned potential's guess instead, DFT relaxes the crystal into another form, which isn't clearly lower.", "No lower state came from starting with parallel or opposed spins."]}, "run_times": {"relaxation_and_ground_state": ["The learned potential PET-OMat, first guess at the structure, which DFT may not use (5 atoms): 7 s on 4 vCPUs (Intel Xeon).", "Our DFT code, r²SCAN single point, 17 runs (5 atoms): from 8 s (480 k-points, light settings) to 21 s (1,215 k-points) on 4 vCPUs (AMD EPYC), summing to 3.7 min.", "Our DFT code, r²SCAN single point, 8 runs (10 atoms, spin-polarised, light settings): from 9 s to 16 s (both of those: 240 k-points) on 16 vCPUs (AMD EPYC), summing to 92 s.", "Our DFT code, r²SCAN relaxation, 4 runs (5 atoms): from 10 s (480 k-points, 6 steps) to 20 s (1,215 k-points, 7 steps) on 16 vCPUs (AMD EPYC), summing to 61 s.", "Our DFT code, r²SCAN relaxation, 2 runs (5 atoms): 10 s (240 k-points, 3 steps) and 20 s (192 k-points, 11 steps) on 4 vCPUs (AMD EPYC).", "Our DFT code, r²SCAN single point with band energies (5 atoms, 648 k-points, bands at 774 k-points): 9 s on 16 vCPUs (AMD EPYC).", "Our DFT code, r²SCAN single point with density of states (5 atoms, 288 k-points, 2,304-point k-mesh for the density of states): 8 s on 16 vCPUs (AMD EPYC).", "Our DFT code, r²SCAN+SOC single point with density of states (5 atoms, 288 k-points, 2,304-point k-mesh for the density of states): 22 s on 16 vCPUs (AMD EPYC).", "Together these used 68 vCPU-minutes."]}}